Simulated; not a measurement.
{"formula": "Li2VO(P2O7)", "space_group": "P2_1/c", "property": "band gap", "method": {"name": "HSE06, without phonons or spin–orbit coupling", "program": "dft", "known_error": "In our tests on seven magnetic oxides of Ti or V, HSE06's gap was 0.9 to 2.2 eV wider than the measured one."}, "notes": ["Excitations within a partly filled d shell can absorb light far below this gap.", "Coordinates of k are in the reciprocal axes of the conventional cell.", "The remaining notes are on the crystal's structure and ground state.", "r²SCAN+U can choose the wrong magnetic order, or give one to a crystal that really has none.", "A U can give moments to a compound with one d electron that really has none, as it does the metal SrVO₃, and VO₂, whose ions really pair."], "values": {"band_gap_eV": 4.23, "gap_type": "indirect", "valence_top_at": "zone-boundary point k = (0.5, 0, 0)", "conduction_bottom_at": "zone-boundary point k = (0.5, 0, −0.5)", "least_direct_gap_eV": 4.29, "least_direct_gap_at": "zone-boundary point k = (0.5, 0, 0)", "sizes_of_the_largest_moments_within_atomic_spheres_μB": {"V": 0.73, "O": 0.11}}, "structure": {"cell": {"a": 7.442, "b": 12.5, "c": 6.177, "beta": 97.9}, "sites": [["Li", "4e", 0.0571, 0.1142, 0.4581], ["Li", "4e", 0.4038, 0.2429, 0.2997], ["V", "4e", 0.2745, 0.581, 0.7527], ["P", "4e", 0.1371, 0.1426, 0.9661], ["P", "4e", 0.3299, 0.5247, 0.2624], ["O", "4e", 0.0278, 0.6428, 0.7108], ["O", "4e", 0.1209, 0.0734, 0.1625], ["O", "4e", 0.1993, 0.5366, 0.0479], ["O", "4e", 0.2135, 0.2466, 0.5171], ["O", "4e", 0.278, 0.5992, 0.436], ["O", "4e", 0.3001, 0.0944, 0.8433], ["O", "4e", 0.4006, 0.6814, 0.8382], ["O", "4e", 0.4733, 0.0322, 0.2715]], "relaxed_in": "r²SCAN+U (U = 1 eV on V)", "starting_structure": "a calculated one from the Materials Project"}, "ground_state": {"method": "r²SCAN+U", "program": "dft", "energy_above_hull_meV_per_atom": 33, "band_gap_eV": 2.52, "magnetic_order": "antiferromagnetic"}, "run_times": {"this_property": ["HSE06 single point with band energies (52 atoms, 20 k-points, bands at 6 k-points, spin-polarised): 97 s on 32 vCPUs (AMD EPYC)."]}}